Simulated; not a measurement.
{"formula": "BaMoO3", "space_group": "Cm", "property": "electronic permittivity and Born charges", "method": {"name": "HSE06 perturbation theory, with the ions held, on the structure from r²SCAN+U (U = 2.7 eV on Mo), in its magnetic order", "program": "dft", "known_error": "In our tests of HSE06 on 15 magnetic insulators, beside four in which it gave no value or didn't finish, the electronic permittivity was typically 6% from the measured one, and no crystal's mean error was much over 10%, except in two compounds of Eu, whose values were 20 and 51% too high, but no tested crystal had a moment on a 4d or 5d metal."}, "notes": ["The indices and the reflectance, at normal incidence, hold well below the gap and above the vibrations, and the polarisability is by Clausius and Mossotti's relation. A single permittivity is a mean over directions, and the single index and the reflectance follow from the mean electronic permittivity. The principal indices are listed lowest first, and the birefringence is their spread.", "Tensors have x along a and y in the plane of a and b, and a Born tensor is that of the atom at its site's listed position, with a row for each direction of the field. An element's sites are numbered in the structure's order.", "The remaining notes are on the crystal's structure and ground state.", "The gap in r²SCAN+U may be too narrow, but a U on Mo or W can also open a gap in a crystal that is really a metal.", "r²SCAN+U can choose the wrong magnetic order, or give one to a crystal that really has none.", "With a U, an order of the d orbitals can distort a crystal far more than it really does."], "caution": "Some of these results are doubtful; see the notes after them.", "values": {"electronic_permittivity": 8.1, "refractive_index": 2.85, "principal_refractive_indices": [2.411, 2.865, 3.205], "birefringence": 0.794, "reflectance_below_the_gap": 0.23, "electronic_polarisability_Å3_per_formula_unit": 12.2, "electronic_permittivity_tensor": [[5.83, 0, 0.25], [0, 8.21, 0], [0.25, 0, 10.3]], "born_charges_e": [{"site": "Ba1", "mean": 2.91, "tensor": [[3.01, 0, 0.07], [0, 3.04, 0], [0.05, 0, 2.68]]}, {"site": "Ba2", "mean": 3.11, "tensor": [[3.15, 0, 0.01], [0, 3.33, 0], [0.13, 0, 2.84]]}, {"site": "Ba3", "mean": 2.85, "tensor": [[2.96, 0, 0.08], [0, 2.72, 0], [0.02, 0, 2.88]]}, {"site": "Mo1", "mean": 5.72, "tensor": [[5.03, 0, -0.5], [0, 5.79, 0], [-0.64, 0, 6.33]]}, {"site": "Mo2", "mean": 3.97, "tensor": [[2.42, 0, -0.57], [0, 4.42, 0], [-0.63, 0, 5.06]]}, {"site": "Mo3", "mean": 5.75, "tensor": [[3.89, 0, 0.6], [0, 6.86, 0], [0.49, 0, 6.49]]}, {"site": "O1", "mean": -2.77, "tensor": [[-2.68, 0, 0.05], [0, -2.68, 0], [0.37, 0, -2.94]]}, {"site": "O2", "mean": -2.77, "tensor": [[-4.31, 0, 2.07], [0, -1.24, 0], [2.2, 0, -2.76]]}, {"site": "O3", "mean": -2.41, "tensor": [[-2.63, 0, -0.06], [0, -1.69, 0], [-0.17, 0, -2.9]]}, {"site": "O4", "mean": -2.6, "tensor": [[-1.85, -0.43, -0.27], [-0.25, -2.5, -0.08], [-0.1, 0.3, -3.46]]}, {"site": "O5", "mean": -2.21, "tensor": [[-1.77, 0.5, -0.05], [-0.04, -1.99, -1.21], [0.13, -0.36, -2.86]]}, {"site": "O6", "mean": -3.36, "tensor": [[-1.8, 0.65, -0.56], [3.07, -5.78, 2.64], [-0.94, 1.6, -2.52]]}]}, "structure": {"cell": {"a": 10.257, "b": 5.889, "c": 8.019, "beta": 115.58}, "sites": [["Ba", "2a", 0, 0, 0], ["Ba", "2a", 0.2111, 0, 0.6348], ["Ba", "2a", 0.429, 0, 0.2773], ["Mo", "2a", 0.592, 0, 0.7829], ["Mo", "2a", 0.7151, 0, 0.1356], ["Mo", "2a", 0.8324, 0, 0.4936], ["O", "2a", 0.4947, 0, 0.9573], ["O", "2a", 0.7038, 0, 0.6361], ["O", "2a", 0.9329, 0, 0.3142], ["O", "4b", 0.1905, 0.2698, 0.3091], ["O", "4b", 0.234, 0.2636, 0.9662], ["O", "4b", 0.4606, 0.2539, 0.6392]], "relaxed_in": "r²SCAN+U (U = 2.7 eV on Mo)", "starting_structure": "a calculated one from the Open Quantum Materials Database"}, "ground_state": {"method": "r²SCAN+U", "program": "dft", "energy_above_hull_meV_per_atom": 107, "magnetic_order": "antiferromagnetic"}, "notes_on_the_results": {"notes": ["Where the gap without exact exchange is narrow or closed, as it is here, HSE06's electronic permittivity can be far off.", "The structure's stability wasn't tested in HSE06. In r²SCAN+U a vibration at Γ is imaginary, at 126i cm⁻¹.", "The remaining notes are on the crystal's structure and ground state.", "The crystal's relaxation began in space group R-3m with 15 atoms in the primitive cell, and didn't keep that symmetry.", "The crystal lies 107 meV per atom above another structure of this formula, one built by analogy with a form of SrMoO₃, in space group P4/mmm.", "Another structure of this formula, one from the Materials Project in space group P4/mmm, lies 87 meV per atom below the crystal.", "A U works against bonds between atoms of Mo or W, and favours moments in their place: in our tests with r²SCAN, it removed the pairs of MoO₂'s measured structure, and took the real La₂Mo₂O₇ from 9 to 67 meV per atom above the hull. This crystal has such bonds, so its energy above the hull is probably too high. Here such atoms have moments and lie near enough to bond, so those moments, the structure and any gap may be false."]}, "run_times": {"this_property": ["HSE06 single point (30 atoms, 24 k-points, spin-polarised): 41 min on 16 vCPUs (Intel Xeon).", "HSE06 DFPT permittivity and Born charges with their ground state (30 atoms, 24 k-points, further k-points of its own for the field's response, spin-polarised): 26 min on 32 vCPUs (AMD EPYC).", "Together these used 25 vCPU-hours."]}}